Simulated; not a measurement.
{"formula": "SrMnO2Br", "space_group": "Cmcm", "property": "band gap", "method": {"name": "HSE06, without phonons or spin–orbit coupling", "program": "dft", "known_error": "In our tests on 44 magnetic insulators of 3d metals, HSE06 missed the measured gap, mostly an edge of absorption, by 0.7 eV on average, and was usually too wide."}, "notes": ["Whether the gap is direct is judged in the zone of the magnetic cell, which is twice as large as the crystal's primitive cell and folds its bands.", "Excitations within a partly filled d shell can absorb light far below this gap.", "The remaining notes are on the crystal's structure and ground state.", "r²SCAN+U can choose the wrong magnetic order, or give one to a crystal that really has none."], "structure": {"cell": {"a": 5.764, "b": 12.438, "c": 5.478}, "sites": [["Sr", "4c", 0, 0.1136, 0.25], ["Mn", "4c", 0, 0.4921, 0.25], ["O", "8e", 0.2755, 0, 0], ["Br", "4c", 0, 0.7432, 0.25]], "relaxed_in": "r²SCAN+U (U = 1.7 eV on Mn)", "starting_structure": "a calculated one from the Alexandria database"}, "values": {"band_gap_eV": 4.88, "gap_type": "indirect, but nearly direct", "least_direct_gap_eV": 4.9, "sizes_of_the_largest_moments_within_atomic_spheres_μB": {"Mn": 3.22}}, "ground_state": {"method": "r²SCAN+U", "program": "dft", "energy_above_hull_meV_per_atom": 0, "band_gap_eV": 3.48, "magnetic_order": "antiferromagnetic"}, "run_times": {"this_property": ["HSE06 single point with band energies (20 atoms, 18 k-points, bands at 8 k-points, spin-polarised): 40 s on 16 vCPUs (AMD EPYC)."]}}